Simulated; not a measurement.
{"formula": "LaPdSb2", "space_group": "P4/nmm", "property": "optical response and colour of a metal", "method": {"name": "r²SCAN+rVV10", "program": "dft", "known_error": "In our tests on 21 metals, its reflectance near 633 nm missed the measured one by 4 percentage points in the median, but by 19 to 28 in copper, TiN and AuAl₂, and in an earlier test by 38 in VN."}, "notes": ["The spectrum is that of independent particles, without local fields or spin–orbit coupling. The free electrons' damping isn't calculated, but taken as 0.1 eV. The transitions between bands are smeared by 0.1 eV, and their lifetimes, which would smooth peaks and dips, are left out.", "A reflectance is a flat surface's at normal incidence, and the colour is that of its mirror reflection in daylight. They and ε are means over polarisations. The film is free-standing and has that mean ε, and the sunlight is AM1.5G. The sphere is far smaller than the wavelength, and a value for a range is a mean over photon energy. The dip is the lowest clear local minimum from 390 to 750 nm, and its place is only rough.", "r²SCAN+rVV10 misplaces the f levels of La, so the transitions from or to them are unreliable.", "The lowest plasmon is taken as the first energy at which ε₁ rises through zero with an ε₂ under 2, or under 5 if that zero is sharp. The strongest peak of energy loss can lie far higher. Over 8 eV ε₁ often grazes zero, so the plasmon can be many eV wide, and another zero could have counted. Its energy hasn't been tested against measurement."], "structure": {"origin_choice": 2, "cell": {"a": 4.502, "c": 10.105}, "sites": [["La", "2c", 0.25, 0.25, 0.2492], ["Pd", "2a", 0.75, 0.25, 0], ["Sb", "2b", 0.75, 0.25, 0.5], ["Sb", "2c", 0.25, 0.25, 0.8557]], "relaxed_in": "r²SCAN+rVV10", "starting_structure": "a calculated one from the Materials Project"}, "values": {"unscreened_plasma_energy_of_free_electrons_eV": 3.82, "least_unscreened_plasma_energy_over_polarisations_eV": 1.99, "polarisation_of_plasmon_and_onset": "across c", "lowest_plasmon_eV": 13.62, "interband_onset_eV": null, "reflectance_percent": {"450 nm": 41, "550 nm": 43, "633 nm": 45, "650 nm": 49}, "permittivity_at_633_nm": {"ε1": -0.95, "ε2": 9.7}, "dip_in_reflectance": {"wavelength_nm": 580, "reflectance_percent": 40}, "interband_ε2": {"0.5 eV": 83, "0.75 eV": 45, "1 eV": 32, "1.25 eV": 16, "1.5 eV": 12, "2 eV": 9.5, "3 eV": 11, "5 eV": 7.5}, "plasmonic_quality_−ε1/ε2_at_633_nm": 0.1, "colour_CIELAB": {"L*": 71, "a*": -2, "b*": 2, "C*": 3}, "sunlight_absorbed_by_an_opaque_piece_percent": 43, "daylight_through_a_10_nm_film_percent": 37, "width_of_hyperbolic_range_eV": 0.0, "absorption_of_a_small_sphere_in_water_um2_per_um3": {"400 to 700 nm": 20, "700 to 1350 nm": 6.4}, "mean_interband_ε2_from_800_to_2500_nm": 33}, "ground_state": {"method": "r²SCAN+rVV10", "program": "dft", "energy_above_hull_meV_per_atom": 10, "magnetic_order": "none"}, "notes_on_the_results": {"notes": ["The DFT code found the electrons' ground state again for the spectrum, with its own PAW datasets, at the structure that an earlier build had relaxed. The spectrum's ε₁ includes, at each photon energy, the part from the empty bands above those that are summed, and from the atoms' cores where their datasets allow that.", "The free electrons' plasma energy is 3.82 eV (4.5 across c and 2.0 along c). The plasmon is given for light polarised across c, where the crystal conducts best. That polarisation's ε₁ first rises through zero at 2.06 eV, but with an ε₂ of 9.1 that is too damped to count as a plasmon. The lowest zero that is sharp, or has little loss, is the plasmon at 13.62 eV.", "Up to 8 eV, the mean ε₂ of the transitions between bands has a local peak of 13 at 2.3 eV. For light polarised across c, the ε₂ of the transitions between bands is already over 1 at 0.3 eV, the lowest energy that is looked at, so no onset is given. A clear window, in which it stays under 1 just above the plasmon, is looked for only where the plasmon lies under 5 eV.", "At 633 nm, by axis, ε is −2.3 + 8.5i across c and 1.8 + 12i along c. Depending on the polarisation, it reflects 46% across c and 43% along c, a contrast of 3 points.", "Between 0.5 and 5 eV, a small sphere of it in water absorbs with its most prominent peak at 1.94 eV, where its cross-section for each volume is 21 μm² per μm³ and ε is −2.7 + 8.4i for the polarisation that absorbs most. By 5 eV that cross-section has risen further, to 58. The sphere's plasmon needs ε₁ near −3.5 and a small ε₂.", "From 3.04 eV to 4.85 eV, ε₁ is negative for one polarisation and positive for another, and that is the widest of several such stretches. But to count as hyperbolic it has to be larger in size than ε₂ in both, and no such range is 0.05 eV wide. Within that stretch it comes nearest at 4.45 eV, where ε is −1.3 + 7.0i across c and 1.8 + 9.4i along c."]}, "run_times": {"this_property": ["r²SCAN+rVV10 single point with independent-particle optics (8 atoms, 294 k-points, 93 empty bands, k·p interpolation between 147 of the k-points): 38 s on 16 vCPUs (Intel Xeon)."]}}